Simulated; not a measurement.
{"formula": "Y3Pt4In7", "space_group": "C2/m", "property": "relaxed structure and formation energy", "method": {"name": "r²SCAN", "program": "our DFT code", "known_error": "On alloys and other crystals with few anions or none in our tests, it missed measured formation enthalpies by 0.05 eV per atom and volumes by 1.5% on average. Its competing phases and elements may have used any of our builds. Put on one zero, their energies agreed within 0.13 meV per atom in nine of ten, but about one magnetic run in fifty ended in another state."}, "notes": ["A learned potential took the relaxation's first steps, and DFT finished it. No distortion of lower symmetry was looked for, except any that an order of spins or orbitals brings, so the crystal may be unstable against one.", "The values with spin–orbit coupling rest on a further run, with no atom moved. All the others leave it out. In our tests on six compounds, our DFT code and VASP differed by 0.01 eV per atom on average in the coupling's effect on the formation energy.", "The hull is built from a list of measured and predicted phases of these elements, in the same method. Most of those were relaxed by a learned potential and then loosely by DFT, which in a few left the potential's cell as it was.", "In our tests the cohesive energies of 22 transition metals missed by 0.4 eV per atom on average, and a compound carries its elements' errors in proportion.", "The states at the Fermi level are averaged over about 0.1 eV.", "A label such as Y1 counts that element's sites, in the structure's order.", "The formation energy is relative to hcp Y (ferromagnetic in r²SCAN, unlike the real metal; the moments lower that metal by about 40 meV per Y atom), fcc Pt and tetragonal In.", "Our list of phases has no other structure of this formula, so none was compared."], "values": {"formation_energy_eV_per_atom": -0.822, "energy_above_hull_meV_per_atom": 57, "cohesive_energy_eV_per_atom": 4.53, "band_gap_eV": 0.0, "states_at_fermi_level_per_eV_per_atom": 0.37, "unenhanced_sommerfeld_coefficient_mJ_per_K2_per_mol_of_atoms": 0.86, "density_g_per_cm3": 10.06, "volume_Å3_per_atom": 21.83, "magnetic_order": "none", "formation_energy_with_spin_orbit_eV_per_atom": -0.81, "band_gap_with_spin_orbit_eV": 0.0, "states_at_fermi_level_with_spin_orbit_per_eV_per_atom": 0.38, "dimensions_of_bonding": 3, "is_polar": false, "nearest_neighbours_Å": {"Pt–In": 2.66, "Y–Pt": 3.11}, "neighbours": {"Y1": "6 Pt (2 at 3.27 and 4 at 3.30 Å) and 10 In (2 at 3.59, 4 at 3.62 and 4 at 3.65 Å)", "Y2": "4 Pt (2 at 3.11 and 2 at 3.18 Å) and 10 In at 3.17 to 3.54 Å", "Pt1": "6 In (2 at 2.72, 1 at 2.77 and 3 at 2.78 Å) and 3 Y (2 at 3.18 and 1 at 3.27 Å)", "Pt2": "5 In at 2.66 to 2.81 Å and 4 Y (2 at 3.11 and 2 at 3.30 Å)", "In1": "2 Pt at 2.78 Å (180° apart), 6 In (4 at 3.11 and 2 at 3.20 Å) and 4 Y at 3.46 Å [cuboctahedron]", "In2 and In4": "3 Pt at 2.72 to 2.81 Å, 5 In at 2.95 to 3.23 Å and 4 Y at 3.34 to 3.65 Å", "In3": "4 Pt (1 at 2.66, 2 at 2.72 and 1 at 2.77 Å), 1 In at 2.95 Å and 5 Y (2 at 3.17, 1 at 3.41 and 2 at 3.62 Å) [2 more In at 3.41 Å]"}, "lowest_mixture_of_other_formulas": [{"formula": "YPtIn2", "space_group": "Cmcm", "share_of_atoms": 0.571, "formation_energy_eV_per_atom": -0.888, "structure_is_by_analogy": true}, {"formula": "PtIn2", "space_group": "Fm-3m", "share_of_atoms": 0.214, "formation_energy_eV_per_atom": -0.608, "structure_is_from": "the Materials Project"}, {"formula": "YPtIn", "space_group": "P-62m", "share_of_atoms": 0.214, "formation_energy_eV_per_atom": -1.126, "structure_is_from": "the Materials Project"}], "energy_above_that_mixture_meV_per_atom": 57}, "structure": {"cell": {"a": 16.67, "b": 4.379, "c": 10.26, "beta": 125.3}, "sites": [["Y", "2a", 0, 0, 0], ["Y", "4i", 0.3034, 0, 0.2926], ["Pt", "4i", 0.1176, 0, 0.8326], ["Pt", "4i", 0.339, 0, 0.7365], ["In", "2c", 0, 0, 0.5], ["In", "4i", 0.1631, 0, 0.4287], ["In", "4i", 0.3185, 0, 0.9751], ["In", "4i", 0.4915, 0, 0.7076]], "relaxed_in": "r²SCAN", "before_relaxation": {"source": "a calculated one from the Alexandria database", "space_group": "C2/m", "cell": {"a": 16.757, "b": 4.402, "c": 10.373, "beta": 125.31}, "sites": [["Y", "2a", 0, 0, 0], ["Y", "4i", 0.3039, 0, 0.2924], ["Pt", "4i", 0.1171, 0, 0.8312], ["Pt", "4i", 0.3396, 0, 0.7396], ["In", "2c", 0, 0, 0.5], ["In", "4i", 0.1637, 0, 0.4293], ["In", "4i", 0.3185, 0, 0.976], ["In", "4i", 0.491, 0, 0.7066]]}}, "notes_on_the_results": {"notes": ["No lower state came from starting with parallel or opposed spins."]}, "run_times": {"relaxation_and_ground_state": ["The learned potential PET-MAD, first guess at the structure, which DFT may not use (14 atoms): 11 s on 4 vCPUs (AMD EPYC).", "Our DFT code, r²SCAN single point, 3 runs (14 atoms): from 20 s to 42 s (both of those: 120 k-points, light settings) on 4 vCPUs, summing to 1.7 min.", "Our DFT code, r²SCAN single point, 11 runs: from 7 s (14 atoms, 144 k-points, light settings) to 67 s (28 atoms, 60 k-points, spin-polarised, light settings) on 16 vCPUs, summing to 4.6 min.", "Our DFT code, r²SCAN relaxation (14 atoms, 135 k-points, 5 steps): 10 s on 16 vCPUs (AMD EPYC).", "Our DFT code, r²SCAN single point with band energies (14 atoms, 160 k-points, bands at 218 k-points): 29 s on 16 vCPUs (AMD EPYC).", "Our DFT code, r²SCAN single point with density of states (14 atoms, 81 k-points, 648-point k-mesh for the density of states): 20 s on 16 vCPUs (AMD EPYC).", "Our DFT code, r²SCAN+SOC single point with density of states (14 atoms, 81 k-points, 648-point k-mesh for the density of states): 67 s on 16 vCPUs (AMD EPYC).", "Together these used 1.9 vCPU-hours."]}}